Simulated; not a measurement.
{"formula": "Ge3Ir2S3", "space_group": "R-3", "property": "point defect", "of": {"defect": "P on S's site", "site": ["S", "18f", 0.0508, 0.596, 0.0958]}, "method": {"name": "HSE06 supercell at one k-point, with the atoms held where r²SCAN left them after a search in PBEsol, and corrected for its size", "program": "VASP 6.6.1, with our DFT code for the band gap and the permittivities, and pydefect 0.10.1 for the correction"}, "notes": ["Charges from +1 to −1 were calculated, in a supercell of 64 atoms whose images lie 11.8 Å apart. There, at one mean-value k-point, away from Γ, VASP relaxed nine defect structures with PBEsol, and then, with r²SCAN, the best at each charge that the defect held. A relaxation stops, often at its first step in the second functional, once it is predicted to gain under 4 meV more in the first or 8 meV in the second, and that gain is counted. One that runs out of steps may have up to 50 meV left. The size correction (after Kumagai and Oba) uses a static permittivity of 16.6 to 17.0 by axis. Of two sites it is on the one that is lowest at a charge of −1, by 0.00 eV in PBEsol. Its other charges were started only there, and on another site its levels may differ.", "This method can miss carriers that trap themselves on low-spin Co in its oxides, so it may miss one on Ir here, and a shallow level may in truth be deep.", "Only the nearest neighbours are listed, so longer bonds may be left out.", "A shallow level's depth isn't the hybrid's own, since the model takes its mass and permittivity from the study in r²SCAN.", "The remaining notes are on the crystal's structure and ground state.", "The gap in r²SCAN is typically 20 to 30% too narrow, by our tests."], "caution": "Some of these results are doubtful; see the notes after them.", "values": {"host_band_gap_eV": 1.59, "stable_charges": [0, -1], "transition_levels": [{"charges": "0/-1", "above_valence_band_eV": 0.01, "below_conduction_band_eV": 1.58, "kind": "shallow acceptor"}]}, "structure": {"cell": {"a": 11.768, "c": 14.482}, "sites": [["Ge", "18f", 0.0168, 0.1781, 0.3399], ["Ge", "18f", 0.0588, 0.6, 0.6027], ["Ir", "6c", 0, 0, 0.2482], ["Ir", "18f", 0.0004, 0.4987, 0.7528], ["S", "18f", 0.0251, 0.1881, 0.8348], ["S", "18f", 0.0508, 0.596, 0.0958]], "relaxed_in": "r²SCAN", "starting_structure": "a calculated one from the Open Quantum Materials Database"}, "ground_state": {"method": "r²SCAN", "program": "our DFT code", "energy_above_hull_meV_per_atom": 0, "magnetic_order": "none"}, "notes_on_the_results": {"notes": ["VASP then ran HSE06 on two of the defect's structures and on the perfect cell, with the atoms held. Those are the states that were stable in r²SCAN or might become so, and the hybrid hasn't tested any other charge. The valence-band top is the perfect cell's highest level, moved by r²SCAN's step from its k-point to the true top, and the gap of 1.6 eV is HSE06's by our DFT code. These values leave out spin–orbit coupling, which hardly changes the ground state's gap.", "As the Fermi level rises through the gap, the defect's charge goes from 0 to −1. (0/−1) is shallow: no deeper state of its hole was found, and a hydrogen-like model with a calculated band mass of 0.22 free-electron masses binds it by roughly 0.01 eV. No positive state was found to be stable in the gap.", "Counting from the valence-band top, the study from r²SCAN's energies, in the same gap, has (0/−1) shallow, about 0.01 eV from the valence-band top by a hydrogen-like model.", "At a charge of −1, it has 2 Ge at 2.35 to 2.47 Å and 2 Ir at 2.38 to 2.41 Å, where S had 2 Ge at 2.37 to 2.57 Å and 2 Ir at 2.40 to 2.44 Å.", "In HSE06 some of the charge is in a band at a charge of 0, so that state is left out.", "These further numbers aren't settled. A state at a charge of 0 isn't counted, since some of the charge is in a band. If it is counted, then by HSE06's own states, at 0 and −1, (0/−1) lies 0.33 eV inside the valence band. The energy of so spread a hole depends on the cell. At its one k-point, the perfect crystal's highest filled level lies 0.67 eV below the valence-band top, and the hole gains up to 0.11 eV by exchange with itself."], "on_the_method": {"known_error": "Only two deep acceptors' levels were checked, which were 0.06 and 0.13 eV deeper than measured."}}, "run_times": {"this_property": ["Our DFT code, HSE06 single point with band energies (32 atoms, 32 k-points, bands at 1 k-point): 3.4 min on 32 vCPUs (AMD EPYC).", "Our DFT code, r²SCAN single point with band energies (32 atoms, 32 k-points, bands at 4 k-points): 11 s on 16 vCPUs (AMD EPYC).", "Our DFT code, r²SCAN DFPT Γ-point phonons, permittivity and Born charges with their ground state (32 atoms, 54 k-points, further k-points of its own for the field's response): 12 s on one H100 GPU.", "pydefect, finite-size charge corrections, 9 runs: 2 to 3 s each on 4 vCPUs (AMD EPYC), summing to 24 s.", "Its runs, timed or not, include those on the perfect crystal, and the semilocal search for the defect's structures."]}}